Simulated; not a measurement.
{"formula": "Mn2SnS4", "space_group": "Imma", "property": "band gap", "method": {"name": "HSE06, without phonons or spin–orbit coupling", "program": "dft", "known_error": "In our tests on eight chalcogenides of divalent manganese, HSE06 missed the measured gap by 0.3 eV on average, and was about 1 eV too narrow in the one oxide."}, "notes": ["The least direct gap is taken within one spin.", "HSE06 can hold up moments and open a false gap in a compound that is really a metal, as many with one d electron or a mixed valence are.", "HSE06 with spin–orbit coupling isn't set up here for magnets.", "Spin–orbit coupling, which is left out, may change this gap.", "Coordinates of k are in the reciprocal axes of the conventional cell.", "The remaining notes are on the crystal's structure and ground state.", "r²SCAN can give a metal moments that are too large, or that the real one lacks, and can choose the wrong order."], "caution": "The crystal's structure or ground state is in some doubt; see the notes after the results.", "values": {"band_gap_eV": 0.54, "gap_type": "indirect, but nearly direct", "valence_top_at": "zone-boundary point k = (0, 0.5, 0.5)", "conduction_bottom_at": "Γ", "least_direct_gap_eV": 0.55, "least_direct_gap_at": "Γ", "band_gap_with_spin_orbit_eV": null}, "structure": {"cell": {"a": 7.388, "b": 7.542, "c": 10.471}, "sites": [["Mn", "4c", 0.25, 0.25, 0.25], ["Mn", "4e", 0, 0.25, 0.6425], ["Sn", "4a", 0, 0, 0], ["S", "8h", 0, 0.0183, 0.2415], ["S", "8i", 0.2579, 0.25, 0.4958]], "relaxed_in": "r²SCAN", "starting_structure": "a calculated one from the Alexandria database"}, "ground_state": {"method": "r²SCAN", "program": "dft", "energy_above_hull_meV_per_atom": 10, "band_gap_eV": 0.0, "band_gap_with_spin_orbit_eV": 0.0, "magnetic_order": "ferrimagnetic"}, "notes_on_the_results": {"notes": ["Both edges belong to the spin of the positive moments.", "The structure was relaxed as a metal's, since r²SCAN leaves it no gap.", "The remaining notes are on the crystal's structure and ground state.", "The ground state's bands, in r²SCAN, touch or overlap only slightly, and that functional can close a real gap."]}, "run_times": {"this_property": ["HSE06 single point with band energies, 2 runs (14 atoms, 4×4×4 k-mesh, spin-polarised): 40 s (bands at 4 k-points) and 85 s (bands at 2 k-points) on 16 vCPUs.", "HSE06 single point with band energies (14 atoms, 4×4×4 k-mesh, bands at 2 k-points, spin-polarised): 86 s on 32 vCPUs (Intel Xeon).", "PBEsol+U single point, 2 runs (14 atoms, 2×2×2 k-mesh, spin-polarised): 5 to 6 s each on 4 vCPUs (Intel Xeon).", "PBEsol+U search for the lowest filling of the orbitals (14 atoms, 2×2×2 k-mesh, spin-polarised, light settings): 5 s on 4 vCPUs (Intel Xeon).", "Together these used 80 vCPU-minutes."]}}